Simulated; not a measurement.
{"subject": "Diffusion of one Os adatom on bare GaN(10-10)", "series": ["Adatoms on bare GaN(10-10), in which the adatom changes", "Os adatoms on bare faces of compounds and semiconductors, in which the substrate changes"], "substrate": "The cell has Ga₄₈N₄₈ and one adatom, in 10.85 × 10.35 Å at 118°, and is 24.6 Å high. The slab was cut from the bulk crystal, with 4 bilayers and a bare, relaxed back. The lowest 2 are held. Its lattice constants are r²SCAN+rVV10's. The clean slab was relaxed in each semilocal method, also from one random shake, which found nothing lower by over 0.02 eV.", "method": {"r²SCAN+rVV10": "Plane-wave PAW in the DFT code, with a cutoff of 570 eV (the middle of a smooth one), 2 × 2 k-points centred on Γ, Gaussian smearing of 0.01 eV extrapolated to zero, and a dipole correction. Spin is collinear, with a free moment. Each site and saddle is converged to 0.03 eV/Å on DFT's own forces, and each saddle's DFT curvature along its path is negative or nearly zero, unless a doubt says otherwise. Forces had an SCF tolerance of 1e-6 eV an atom, which is looser than the default. Each energy had the default, and the program's search for lower electronic states.", "rev-vdW-DF2": "Converged in the same way in the same cell, with a cutoff of 510 eV. r²SCAN+rVV10's points didn't give its barriers, so it had a search of its own, from those paths.", "PBEsol": "Converged in the same way in the same cell, with a cutoff of 510 eV. It had a search of its own, from r²SCAN+rVV10's paths. Its search took in a site that another search had found, and that proved lower in this method.", "HSE06+D3(BJ)": "Single points on r²SCAN+rVV10's structures, at 510 eV, with the search for lower electronic states. D3 has its published weights, under which its coefficients can jump along a path, so the barriers are HSE06's without it. Only each route's highest saddle was repeated.", "search": "The learned potential PET-MAD-S v1.6.0 and then PET-OMat-S v1.0.0, corrected to this case's 72 r²SCAN+rVV10 points, proposed the structures. From 18 unlike places it found 6 sites and traced 14 paths between sites. Exchange with the surface's atoms isn't covered. Every energy here is DFT's, but which sites a saddle joins, and the stability of each point in other directions, rest on that corrected potential. Further rounds let routes stop at minima beneath the surface that lie above the lowest site, but DFT converged no lower route, so the sites and routes are the earlier rounds'.", "left_out": "The energies have no zero-point or thermal part, and no spin–orbit coupling. The cell is neutral, and the surface has no defects but those named."}, "known_errors": ["Against 87 measured barriers on flat faces, mostly of metals, r²SCAN+rVV10's median error is 26% (0.08 eV), more often too high than too low, which misses our mark of 20%. Between cases that share an adatom or a substrate and differ by over 0.1 eV, it has the right order in 169 of 186 pairs, with a mean error of 47% of the mean difference. The measurements have errors too, and those of different laboratories sometimes differ severalfold. Only 9 of them aren't on metals (Ge(001), Si(001), TiO2(110), graphene), and there the median error is 31% (0.09 eV), or 26% in PBEsol.", "Against 26 measured adsorption energies of metal atoms, nearly all on metals, r²SCAN+rVV10's median error is 26% (0.53 eV; always guessing the measured median gives 15%), and it binds too strongly in 21. That misses our mark of 10%.", "A harder search from other starts, begun on another potential, was made for 19 random cases of this sort (4 slower ones, on the less symmetric faces above all, had not ended, and may do worse). It changed 1 of 18 barriers by over 0.03 eV (+0.12 eV), and 3 more had a value in only one of the searches. Rearranged structures are only met by chance, and it met one over 0.1 eV below the usual search's lowest in 4 of those cases. In one its lowest site was 0.1 eV (3%) lower.", "Thicker or wider slabs of this sort weren't tried with an adatom."], "meanings": "An adsorption energy is from the clean slab and the free atom, and is negative where the atom binds. A barrier for hopping is the highest saddle on the lowest route that was found from the adatom's lowest site to a copy of it, less that site's energy. A structure counts as rearranged, and not as a site, if an atom of the slab has left its place, or if the adatom lies over 2 Å below where it would touch the slab from above (by covalent radii).", "doubts": ["Some of these results are doubtful; see the notes after them."], "energies_eV": {"barrier for hopping, in the easiest direction": {"r²SCAN+rVV10": 0.571, "rev-vdW-DF2": 0.685, "PBEsol": 0.798, "HSE06": 0.658}, "barrier for hopping, in any other direction": {"r²SCAN+rVV10": 1.254, "rev-vdW-DF2": 2.113, "PBEsol": 2.305, "HSE06": 1.342}, "adsorption energy": {"r²SCAN+rVV10": -3.329, "rev-vdW-DF2": -4.003, "PBEsol": -4.441, "HSE06+D3(BJ)": -3.121}, "adsorption energy in the rearranged structure": {"r²SCAN+rVV10": -4.079}}, "agreement_between_methods": ["The barrier for hopping spans 0.227 eV among these 4 methods, or 33% of their mean size.", "The adsorption energy spans 1.320 eV among these 4 methods, or 35% of their mean size.", "They agree on the sign of each energy that more than one of them gives."], "routes_in_r²SCAN+rVV10": {"barrier for hopping, in the easiest direction": "The route runs along [1-210]. On the corrected potential the route has 6 moves, of 1.9, 0.8, 1.1, 1.0, 0.7 and 1.9 Å, and advances by (2.8, 1.5) Å.", "barrier for hopping, in any other direction": "The route runs across [1-210]. On the corrected potential the route has 3 moves, of 1.9, 0.7 and 3.1 Å, and advances by (2.5, -4.5) Å."}, "sites_and_saddles_in_r²SCAN+rVV10": {"lowest site": {"nearest_neighbours_A": "1 N at 1.91, 1 Ga at 2.51", "height_over_the_clean_slab's_outermost_atom_A": 1.57, "most_displaced_atom_of_the_slab": "Ga, by 0.39 Å", "adatom's_Bader_charge_e": 0.12, "adatom's_Hirshfeld_moment_muB": 1.96, "cell's_moment_muB": 2.0, "highest_filled_and_lowest_empty_level_at_the_sampled_k_points_from_the_vacuum_eV": {"r²SCAN+rVV10": [-4.77, -3.71], "HSE06+D3(BJ)": [-5.06, -3.22]}, "atoms_around_the_adatom_A": "Os 0.00 0.00 0.00; N 0.57 -1.02 -1.51; Ga -0.97 1.80 -1.46; Ga -1.21 -1.25 -2.43; Ga 1.73 0.34 -2.43; N -2.05 0.46 -2.50; N 0.75 1.98 -2.49; Ga 1.48 -2.70 -1.70; N -2.20 -2.58 -1.57; N 3.39 0.45 -1.57"}, "saddle of the hop in the easiest direction": {"energy_over_the_lowest_site_eV": 0.571, "nearest_neighbours_A": "1 N at 1.83", "height_over_the_clean_slab's_outermost_atom_A": 1.55, "most_displaced_atom_of_the_slab": "Ga, by 0.48 Å", "adatom's_Bader_charge_e": 0.28, "adatom's_Hirshfeld_moment_muB": 2.76, "cell's_moment_muB": 4.0, "highest_filled_and_lowest_empty_level_at_the_sampled_k_points_from_the_vacuum_eV": {"r²SCAN+rVV10": [-4.38, -3.75], "HSE06+D3(BJ)": [-4.38, -3.18]}, "adatom's_rough_share_of_the_motion_along_the_path": 0.88, "atoms_around_the_adatom_A": "Os 0.00 0.00 0.00; N 0.18 -0.33 -1.79; Ga 1.13 -2.08 -1.36; Ga -1.63 -0.58 -2.50; Ga 1.37 1.05 -2.50; Ga -1.35 2.48 -1.55; N -2.59 -1.87 -1.55; N 2.98 1.15 -1.55; N -2.45 1.15 -2.46; N 0.37 2.68 -2.46; N 0.08 -3.38 -2.39; N 2.80 -1.90 -2.39"}, "saddle of the hop in another direction": {"energy_over_the_lowest_site_eV": 1.254, "nearest_neighbours_A": "2 Ga at 2.53", "height_over_the_clean_slab's_outermost_atom_A": 1.78, "most_displaced_atom_of_the_slab": "Ga, by 0.14 Å", "adatom's_Bader_charge_e": 0.1, "adatom's_Hirshfeld_moment_muB": 3.56, "cell's_moment_muB": 4.0, "highest_filled_and_lowest_empty_level_at_the_sampled_k_points_from_the_vacuum_eV": {"r²SCAN+rVV10": [-5.39, -4.28], "HSE06+D3(BJ)": [-5.62, -3.8]}, "adatom's_rough_share_of_the_motion_along_the_path": 0.94, "atoms_around_the_adatom_A": "Os 0.00 0.00 0.00; Ga -1.60 -0.45 -1.91; Ga 1.25 1.09 -1.91; N 0.18 -0.34 -2.72; N -2.44 1.19 -1.80; N 0.33 2.70 -1.80; Ga 1.11 -2.04 -2.61; N 0.01 -3.33 -1.77; N 2.79 -1.83 -1.77; Ga -1.35 2.49 -2.60; N -2.62 -1.86 -2.66; N 2.99 1.18 -2.66"}, "other site 1": {"energy_over_the_lowest_site_eV": 0.04, "nearest_neighbours_A": "1 N at 2.02, 1 N at 2.03, 1 Ga at 2.47, 1 Ga at 2.48, 1 Ga at 2.56", "height_over_the_clean_slab's_outermost_atom_A": 1.25, "most_displaced_atom_of_the_slab": "Ga, by 0.37 Å", "adatom's_Bader_charge_e": 0.27, "adatom's_Hirshfeld_moment_muB": 1.75, "cell's_moment_muB": 2.0, "highest_filled_and_lowest_empty_level_at_the_sampled_k_points_from_the_vacuum_eV": {"r²SCAN+rVV10": [-4.66, -4.21]}, "atoms_around_the_adatom_A": "Os 0.00 0.00 0.00; N -1.55 -0.30 -1.25; N 1.12 1.15 -1.25; Ga -0.56 -2.08 -1.21; Ga 2.06 -0.64 -1.22; Ga -0.53 1.01 -2.30; N 1.07 -1.96 -2.26; N -1.44 2.68 -2.20; Ga -3.29 -0.60 -2.02; Ga 2.31 2.44 -2.02; N -0.19 0.38 -4.06"}, "other site 2": {"energy_over_the_lowest_site_eV": 0.084, "nearest_neighbours_A": "1 N at 1.81, 1 Ga at 2.35", "height_over_the_clean_slab's_outermost_atom_A": 1.69, "most_displaced_atom_of_the_slab": "Ga, by 0.74 Å", "adatom's_Bader_charge_e": 0.07, "adatom's_Hirshfeld_moment_muB": 1.65, "cell's_moment_muB": 2.0, "highest_filled_and_lowest_empty_level_at_the_sampled_k_points_from_the_vacuum_eV": {"r²SCAN+rVV10": [-4.31, -3.78]}, "atoms_around_the_adatom_A": "Os 0.00 0.00 0.00; N -0.44 0.81 -1.55; Ga 0.85 -1.57 -1.52; Ga 0.83 1.90 -2.50; Ga -2.05 0.34 -2.50; N 2.36 -1.02 -2.61; N -0.43 -2.54 -2.61; N 2.50 2.07 -1.70; N -3.11 -0.97 -1.70; Ga 3.30 0.46 -1.90; Ga -2.19 -2.52 -1.90"}, "rearranged structure": {"energy_over_the_lowest_site_eV": -0.75, "nearest_neighbours_A": "2 N at 1.93, 1 N at 1.94, 1 Ga at 2.65", "height_over_the_clean_slab's_outermost_atom_A": -0.24, "most_displaced_atom_of_the_slab": "Ga, by 2.62 Å, with its neighbours 1 N at 2.06, 1 Os at 2.65 Å", "adatom's_Bader_charge_e": 0.72, "adatom's_Hirshfeld_moment_muB": 0.0, "highest_filled_and_lowest_empty_level_at_the_sampled_k_points_from_the_vacuum_eV": {"r²SCAN+rVV10": [-4.59, -4.16]}, "atoms_around_the_adatom_A": "Os 0.00 0.00 0.00; N 1.82 0.09 -0.65; N -1.06 -1.48 -0.65; N -0.91 1.68 0.34; Ga -0.62 1.14 2.31; Ga 1.41 0.67 -2.52; Ga -1.33 -0.82 -2.52; Ga 0.23 2.92 -0.62; Ga -2.58 1.40 -0.62; Ga 2.80 1.55 0.05; Ga -2.83 -1.50 0.05; Ga -0.10 -3.17 -0.51; Ga 2.72 -1.64 -0.51; N 1.60 -2.96 0.25; N 0.50 2.39 -2.50; N -2.28 0.88 -2.50; N 0.36 -0.66 -3.43; N 1.90 3.12 0.24; N -3.65 0.11 0.24"}}, "in_the_other_searches": {"rev-vdW-DF2": {"lowest site": {"nearest_neighbours_A": "1 N at 1.78, 1 N at 2.31, 1 Ga at 2.37, 1 Ga at 2.38", "size_of_the_adatom's_moment_muB": 0.0}, "saddle of the easiest hop": {"nearest_neighbours_A": "1 N at 1.85, 1 Ga at 2.39, 1 Ga at 2.68", "size_of_the_adatom's_moment_muB": 1.64}}, "PBEsol": {"lowest site": {"nearest_neighbours_A": "1 N at 1.78, 1 N at 2.27, 1 Ga at 2.35, 1 Ga at 2.37", "size_of_the_adatom's_moment_muB": 0.0}, "saddle of the easiest hop": {"nearest_neighbours_A": "1 N at 1.83, 1 Ga at 2.37, 1 Ga at 2.67", "size_of_the_adatom's_moment_muB": 1.63}}}, "clean_surface": {"band_edges_on_a_Γ_centred_2x2_mesh_from_the_vacuum_eV": {"r²SCAN+rVV10": [-5.87, -3.9], "HSE06+D3(BJ)": [-6.27, -3.46]}, "the_same_at_the_k_points_of_the_adatom's_runs,_which_can_miss_the_edges": {"r²SCAN+rVV10": [-5.87, -3.91], "HSE06+D3(BJ)": [-6.27, -3.46]}}, "free_atom": {"moment_muB": {"r²SCAN+rVV10": 4.0, "rev-vdW-DF2": 4.0, "PBEsol": 4.0, "HSE06+D3(BJ)": 4.0}}, "notes_on_the_results": {"doubts": ["In r²SCAN+rVV10 another search's lowest site relaxed into a rearranged structure, 0.61 eV under its own. So its barriers are those of a metastable adatom.", "On the corrected potential, an endless route that avoids the lowest site has its top above that site by only 0.20 eV in r²SCAN+rVV10. So diffusion over long distances may need less than the barrier here, which includes leaving that site.", "The search met a structure in which the atom has gone beneath the surface, or displaced or reacted with its atoms, and which is 0.75 eV lower in r²SCAN+rVV10, 1.74 eV lower in rev-vdW-DF2 and 0.43 eV lower in PBEsol. So any barriers are those of a metastable adatom, and the barrier to that structure, which wasn't calculated, may be lower.", "In rev-vdW-DF2 a path between sites that is lower than the hop leads down into a rearranged structure, on the corrected potential. It wasn't counted as a hop, so the atom may well sink or react before it hops, and no rates are given.", "For the saddle of the hop in the easiest direction, the program warned in HSE06+D3(BJ) of changed filling.", "In r²SCAN+rVV10, rev-vdW-DF2, PBEsol and HSE06+D3(BJ) the spin differs between a site and its saddle. The barrier assumes that it changes freely, and a crossing of the two states elsewhere on the path could lie higher.", "The methods give the adatom unlike spins at its lowest site, with 2.0 μB in r²SCAN+rVV10, 0.0 μB in rev-vdW-DF2, 0.0 μB in PBEsol and 1.9 μB in HSE06+D3(BJ)."]}, "run_times": ["r²SCAN+rVV10 relaxation of a clean slab (96 atoms): 100 s on 16 vCPUs (AMD EPYC).", "search for sites and paths on the learned potential PET-MAD-S v1.6.0 (97 atoms): 386 s on 8 vCPUs (AMD EPYC).", "r²SCAN+rVV10 single points that steer the search in the DFT code, 13 runs (97 atoms): 17 to 32 s each on one H100.", "search for sites and paths on the learned potential PET-OMat-S v1.0.0, corrected to the DFT points so far, 21 runs (97 atoms): 315 to 1,438 s each on 8 vCPUs (AMD EPYC, Intel Xeon).", "r²SCAN+rVV10 points that settle a minimum, and its search for lower states, in the DFT code, 7 runs (97 atoms): 42 to 113 s each on one H100.", "r²SCAN+rVV10 points that settle a saddle, and its search for lower states, in the DFT code, 3 runs (97 atoms): 42 to 78 s each on one H100.", "r²SCAN+rVV10 single point of a clean slab, with the search for lower states, in the DFT code (96 atoms): 83 s on 16 vCPUs (AMD EPYC).", "r²SCAN+rVV10 states of a free atom in the DFT code (1 atoms): 363 s on 8 vCPUs (AMD EPYC).", "r²SCAN+rVV10 single point of a clean slab, for its band edges, in the DFT code (96 atoms): 11 s on one H200.", "r²SCAN+rVV10 single points for the adatom's vibrations in the DFT code, 3 runs (97 atoms): 27 to 49 s each on one H100.", "rev-vdW-DF2 relaxation of a clean slab, 2 runs (96 atoms): 28 to 140 s each on 16 vCPUs (AMD EPYC).", "rev-vdW-DF2 single point of a clean slab, with the search for lower states, in the DFT code (96 atoms): 91 s on 16 vCPUs (AMD EPYC).", "rev-vdW-DF2 states of a free atom in the DFT code (1 atoms): 53 s on 8 vCPUs (AMD EPYC).", "rev-vdW-DF2 points that settle a minimum, and its search for lower states, in the DFT code, 6 runs (97 atoms): 43 to 126 s each on one H100.", "rev-vdW-DF2 points that settle a saddle, and its search for lower states, in the DFT code, 6 runs (97 atoms): 47 to 99 s each on one H100.", "rev-vdW-DF2 single points that steer the search in the DFT code, 11 runs (97 atoms): 18 to 31 s each on one H100.", "search for sites and paths on the learned potential PET-OMat-S v1.0.0, corrected to the DFT points so far, 6 runs (97 atoms): 383 to 1,809 s each on 16 vCPUs (AMD EPYC, Intel Xeon).", "PBEsol relaxation of a clean slab, 2 runs (96 atoms): 22 to 100 s each on 16 vCPUs (AMD EPYC).", "PBEsol single point of a clean slab, with the search for lower states, in the DFT code (96 atoms): 62 s on 16 vCPUs (AMD EPYC).", "PBEsol states of a free atom in the DFT code (1 atoms): 35 s on 8 vCPUs (AMD EPYC).", "PBEsol points that settle a minimum, and its search for lower states, in the DFT code, 12 runs (97 atoms): 29 to 116 s each on one H100.", "PBEsol points that settle a saddle, and its search for lower states, in the DFT code, 11 runs (97 atoms): 33 to 82 s each on one H100.", "PBEsol single points that steer the search in the DFT code, 18 runs (97 atoms): 11 to 26 s each on one H100.", "HSE06+D3(BJ) single point of a clean slab, with the search for lower states, in the DFT code (96 atoms): 38 s on one H200.", "HSE06+D3(BJ) states of a free atom in the DFT code (1 atoms): 298 s on 8 vCPUs (AMD EPYC 9755).", "HSE06+D3(BJ) single point of a clean slab, for its band edges, in the DFT code (96 atoms): 11 s on one H200.", "HSE06+D3(BJ) single points, with the search for lower states, in the DFT code (97 atoms): 292 s on one H100."]}